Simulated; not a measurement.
{"formula": "Hg6Si2O7", "space_group": "C2/m", "property": "point defect", "of": {"defect": "Hg vacancy", "site": ["Hg", "8j", 0.116, 0.26, 0.5831]}, "method": {"name": "r²SCAN supercell at one k-point, searched from several starting structures in PBEsol, corrected for its size, and set against HSE06's band edges", "program": "VASP 6.6.1, with our DFT code for the band edges and the permittivity, and pydefect 0.10.1 for the correction"}, "notes": ["Only the nearest neighbours are listed, so longer bonds may be left out.", "The remaining notes are on the crystal's structure and ground state.", "The gap in r²SCAN is typically 20 to 30% too narrow, by our tests."], "caution": "Some of these results are doubtful; see the notes after them.", "values": {"stable_charges": null, "transition_levels": null, "formation_energy_with_fermi_level_at_valence_band_top_eV": null, "formation_energy_with_fermi_level_in_mid_gap_eV": null}, "structure": {"cell": {"a": 11.818, "b": 7.634, "c": 6.1, "beta": 111.57}, "sites": [["Hg", "4i", 0.3853, 0, 0.9528], ["Hg", "8j", 0.116, 0.26, 0.5831], ["Si", "4i", 0.1474, 0, 0.1031], ["O", "2a", 0, 0, 0], ["O", "4i", 0.1944, 0, 0.8805], ["O", "8j", 0.1937, 0.1766, 0.262]], "relaxed_in": "r²SCAN", "starting_structure": "a measured one from the Crystallography Open Database"}, "ground_state": {"method": "r²SCAN", "program": "our DFT code", "energy_above_hull_meV_per_atom": 0, "magnetic_order": "none"}, "notes_on_the_results": {"notes": ["Charges from +2 to −2 were calculated, in a supercell of 60 atoms whose images lie 9.8 Å apart. There, at one mean-value k-point, away from Γ, VASP relaxed 15 defect structures with PBEsol, and then, with r²SCAN, the best at each charge that the defect held. A relaxation stops, often at its first step in the second functional, once it is predicted to gain under 4 meV more in the first or 8 meV in the second, and that gain is counted. One that runs out of steps may have up to 50 meV left. The size correction (after Kumagai and Oba) uses a static permittivity of 10.2 to 12.5 by axis. Of two sites it is on the one that is lowest at a charge of 0, by 0.30 eV in PBEsol. Its other charges were started only there, and on another site its levels may differ.", "The band edges are HSE06's, by our DFT code, 2.4 eV apart. Aligned by the mean electrostatic potential, HSE06's valence-band top lies 0.31 eV below r²SCAN's, and its conduction-band bottom 0.22 eV above r²SCAN's, whose gap is 1.83 eV with the supercell's settings. These values leave out spin–orbit coupling, which hardly changes the ground state's gap. Unless it is said below, a deep level stays put while those edges move, so its depth changes by that edge's shift.", "The defect's levels aren't settled, since at a charge of +2 the whole cell rearranged. Started from the same rearrangement, the perfect supercell gains nothing that matters in PBEsol, so the rearrangement is the defect's own, and reaches too far for this cell.", "The study goes on without counting those runs of the defect, so none of the numbers below is settled. That leaves no calculated state at a charge of +2, though one there may be stable. It may lie far lower, so any formation energy below may be far too high, and any charge beyond those that were calculated is a guess. As the Fermi level rises through the gap, the defect's charge goes from 0 to −2. (0/−2) lies 1.35 eV above the valence-band top and 1.01 eV below the conduction-band bottom. It takes more than one electron at once, but there the charge −1 lies 0.01 eV higher, so near that a negative U isn't shown.", "At a charge of 0, one Hg atom nearby moves 1.2 Å away from the site, and then has 3 O at 2.05 to 2.30 Å, while 2 other Hg atoms move 0.7 to 1.0 Å. At a charge of −2, its 3 nearest O (at first 2.15 to 2.62 Å away) move about 0.05 Å outwards, and its nearest Hg (at first 2.55 Å away) moves about 0.85 Å inwards.", "Formation energy, not settled: 2.05 eV with the Fermi level in mid-gap (2.05 eV at the valence-band top and 0.02 eV at the conduction-band bottom), with a chemical potential, counted from the element at 0 K, of 0.00 eV for Hg, in equilibrium with elemental Hg and solid SiO₂ from the Materials Project. By these energies the crystal can't form from O₂ at 1000 K and 1 bar (−1.10 eV for O), so the growth that needs the least of that gas is taken, whether or not it is the best.", "At a charge of −2 the defect can capture a hole from the valence-band top, which frees 1.33 eV. Its luminescence isn't settled, since its levels aren't, so these numbers are only for information. The atoms then move, by 10.8 amu^½ Å in mass-weighted distance, and give 0.62 eV to phonons, so the emission peaks at 0.71 eV. Of that relaxation, 0.18 eV is the correction for the cell's size, mostly for the ions' polarisation beyond it. The motion and its forces are only those within the cell. By the forces that set off that motion, the phonons' mean energy is 17 meV, and so the Huang–Rhys factor is 37. That makes the band 0.24 eV wide at half its height in the cold, and 0.43 eV at 300 K. The two states' parabolas cross 0.20 eV up, which is the classical barrier to capture without light. Any error in HSE06's gap passes into these energies. This capture is at the level (−1/−2), 1.33 eV above the valence-band top and 1.03 eV below the conduction-band bottom. That isn't among the levels above, since the state at a charge of −1 misses being stable by 0.01 eV where it comes nearest. In that state, with one unpaired electron and 47% of the atoms' spin on one Hg, its 3 nearest O (at first 2.15 to 2.62 Å away) move about 0.1 Å outwards, and its nearest Hg (at first 2.55 Å away) moves about 0.15 Å inwards.", "At a charge of +2 and 0 at least one starting structure didn't settle, or rearranged the whole cell, and is left out.", "These further numbers aren't settled. A state at a charge of +2 isn't counted, since the whole cell rearranged. If it is counted, then by r²SCAN's own states, at +2, 0, −1 and −2, (+2/0) lies 0.35 eV above the valence-band top."], "on_the_method": {"known_error": "This sort of defect wasn't checked systematically, but donors' levels deeper than 0.1 eV were 0.4 eV from measured ones on average, and anion vacancies' 0.6 eV; formation energies were 0.5 eV off for Schottky and Frenkel pairs, nearly all in halides, and a like calculation of neutral oxygen vacancies was 0.8 eV off."}}, "run_times": {"this_property": ["Our DFT code, r²SCAN single point, 2 runs (15 atoms): 9 s (36 k-points) and 12 s (150 k-points) on 4 vCPUs.", "Our DFT code, HSE06 single point with band energies (15 atoms, 36 k-points, bands at 4 k-points): 2.0 min on 16 vCPUs (Intel Xeon).", "Our DFT code, r²SCAN single point with band energies (15 atoms, 75 k-points, bands at 4 k-points): 19 s on 4 vCPUs (Intel Xeon).", "Our DFT code, r²SCAN DFPT Γ-point phonons, permittivity and Born charges with their ground state (15 atoms, 60 k-points, further k-points of its own for the field's response): 45 s on 16 vCPUs (AMD EPYC).", "pydefect, finite-size charge corrections, 18 runs: 2 to 4 s each on 4 vCPUs (Intel Xeon), summing to 47 s.", "Its runs, timed or not, include those on the perfect crystal, and any on an element, but not those behind its hull of competing phases."]}}